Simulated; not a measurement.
{"material": "amorphous SiO₂/largely crystalline HfO₂ with an oxide layer of Zr, at 3.6×10¹⁴ cations/cm²", "family": "thinner and thicker dipole layers between amorphous silica and largely crystalline hafnia", "design": {"dopant": "Zr", "codopant": null, "share": 50, "cations": 4}, "added_cations_1e14_per_cm2": {"Zr": 3.63}, "method": "Learned potentials made this structure. NEP89 quenched the two films, and PET-MAD relaxed them, and then, with every mass set to 25 u, melted the middle of the stack at 5000 K, held it at 3200 K for 4.5 ps, cooled it to 1400 K in 9 ps and then to 100 K, and relaxed it. r²SCAN at 500 eV (PAW, Γ point, dipole correction) then relaxed it for up to 12 steps, towards 0.12 eV/Å. Atoms tagged 0 stayed where the potentials put them, and those tagged 2 moved as one body. The undoped stacks' and crystalline oxides' values were calculated beforehand in the DFT code, with the same PAW files. A threshold shift is the vacuum step of a blank, which is the same stack with a layer of HfO₂, less this stack's. The blank's layer has as many cations as this one. What HSE06 adds to the blank is taken from a blank with eight. No cell was tested for whether bonds still join the silica to the hafnia.", "check_against_measurements": "At this dose the method failed its check. With La, Al and Y, mean shifts from the blank were 0.165 V off, where predicting no shift gives 0.166, though the three came out in the measured order. From the stack with no layer, which wasn't the check's zero, they were 0.05 V off. The measured values were interpolated or scaled from other doses, and the other elements and quantities are unchecked at this one. No measured shift was compared for Zr.", "limits": "There is no silicon channel, gate metal or fixed charge, and the layer was put at the interface by hand. The potentials have no explicit long-range electrostatics. PET-MAD's energies favour large dipoles more than r²SCAN's do, so it probably exaggerates differences between layers. The slab's free faces can set its gap. The melt's height is fixed by an assumed volume for each oxide, which the added thickness mostly repeats.", "note": "This is one small glass. Its step scatters from glass to glass by 0.6 to 1.2 V, depending on the layer, so only the mean of many is a prediction. A state's shares are as the DFT code divides it among the atoms, and another division would give other shares.", "zero_of_the_shifts": "The blank only adds HfO₂ to HfO₂, which should shift nothing, yet its vacuum step lies 0.21 ± 0.05 V from that of the stack with no layer, for an unknown cause. So the zero of these shifts is unsure by about that much, and those from the blank were mostly more negative than the measured ones. This layer's mean shift is negative from the blank and positive from the stack with no layer, so the calculation doesn't show which way it moves a threshold.", "threshold_shift_of_all_cells_V": {"mean": -0.005, "standard_error": 0.066, "cells": 126, "mean_from_the_stack_with_no_layer": 0.207}, "r2SCAN": {"vacuum_step_hafnia_less_silica_eV": -1.594, "slab_gap_eV": 4.17, "highest_filled_state_shares": {"O": 0.95, "Si": 0.0, "Hf": 0.05, "Zr": 0.0}, "lowest_empty_state_shares": {"O": 0.35, "Si": 0.02, "Hf": 0.17, "Zr": 0.46}, "threshold_shift_V": -0.112, "largest_force_left_eV_per_angstrom": 0.076, "dopants": {"Zr": {"effective_coordination_number": 5.17, "oxygen_bond_angstrom": 2.094, "share_of_its_oxygens_on_Si": 0.45, "share_of_its_oxygens_on_Hf": 0.75}}, "Si_O_Si_bridges": 39, "oxygens_on_one_Si": 18, "O_O_bonds": 0}, "structure_from_the_learned_potentials": {"cell_angstrom": [10.5, 10.5, 28.0], "elements": "O O O O O Si Si O Si Si Si Si O O O O O O Si O O O Si O Si Si O Si Si O O O O O O Si O O O O Si O O O O Si Si Si O O O Si Si Si O O O O O O O Si O O O Si O O Si Si O O Hf Hf O Hf Hf O Hf O O O O O Hf O O O O Hf O O Hf Hf Hf Hf Hf O Hf O O Hf Hf O O O O O O O O Hf O O Hf O Hf O O O O O Hf O O Hf O O O O O Hf O O O O Hf O Hf O O O Hf O Zr O O O O O O O O Zr Zr Zr", "tags": "111000101010110100111100010011000101110011101011010100111101110001110000212121122211121111122121111122212111222222222221211111122122211121121222111111111111", "positions_angstrom": [[7.618, 0.475, 10.276], [1.356, 7.835, 9.852], [2.507, 0.71, 16.064], [3.056, 2.138, 5.331], [9.836, 2.84, 7.624], [6.588, 8.017, 8.58], [9.296, 7.891, 11.334], [6.633, 6.939, 7.376], [2.868, 8.253, 9.414], [5.746, 5.693, 6.888], [6.075, 3.557, 11.368], [9.728, 3.36, 6.069], [9.515, 6.782, 10.202], [5.464, 0.435, 16.074], [7.892, 8.933, 8.426], [2.101, 0.105, 11.025], [4.562, 0.267, 6.498], [6.863, 2.815, 7.564], [6.713, 6.59, 11.39], [2.57, 2.689, 11.482], [8.349, 0.458, 12.917], [6.503, 7.219, 9.939], [1.737, 2.535, 6.164], [1.404, 1.349, 7.241], [3.181, 6.99, 6.744], [0.577, 6.395, 9.95], [0.522, 5.616, 8.573], [4.098, 9.515, 7.365], [9.132, 0.779, 14.333], [5.014, 8.245, 14.396], [2.936, 9.624, 8.516], [5.341, 8.984, 8.254], [10.031, 4.957, 6.194], [9.374, 2.372, 14.722], [1.696, 6.51, 6.342], [1.449, 1.601, 11.021], [3.783, 8.421, 10.71], [5.406, 6.96, 12.231], [3.284, 7.019, 8.378], [5.412, 4.876, 8.25], [2.756, 2.16, 15.368], [0.674, 1.912, 9.647], [6.9, 4.963, 11.314], [1.871, 3.975, 6.933], [4.765, 3.957, 12.302], [6.883, 3.196, 5.969], [0.053, 3.451, 15.069], [3.337, 3.241, 12.782], [3.531, 8.483, 6.242], [2.71, 4.62, 13.366], [0.426, 2.668, 5.209], [5.857, 1.516, 17.162], [5.512, 3.273, 8.364], [0.095, 1.511, 8.196], [10.49, 7.953, 12.462], [7.926, 7.46, 12.062], [2.905, 7.167, 13.003], [1.375, 2.612, 14.698], [6.562, 4.777, 5.839], [5.811, 10.266, 12.175], [9.493, 9.365, 10.58], [8.608, 10.089, 9.32], [9.449, 0.382, 8.098], [4.343, 6.039, 6.164], [8.344, 2.953, 5.361], [7.113, 0.696, 11.861], [5.549, 2.988, 9.943], [7.174, 5.29, 17.654], [0.892, 5.282, 7.034], [4.426, 1.811, 6.122], [4.299, 2.592, 7.545], [5.72, 2.302, 5.274], [7.287, 1.737, 22.361], [0.348, 2.936, 18.609], [2.034, 0.594, 22.781], [1.54, 9.134, 15.465], [3.786, 1.744, 22.361], [4.617, 1.511, 18.237], [7.331, 3.436, 18.585], [2.031, 5.847, 22.789], [0.284, 2.997, 20.782], [9.034, 8.287, 22.73], [5.581, 6.762, 19.606], [0.328, 1.368, 12.167], [3.982, 7.409, 18.773], [5.539, 0.593, 22.784], [7.283, 8.824, 17.304], [3.219, 8.901, 16.599], [6.104, 3.083, 16.756], [5.413, 5.091, 16.532], [7.225, 1.327, 18.048], [0.282, 5.522, 20.974], [3.782, 6.997, 22.358], [8.772, 10.43, 17.418], [9.035, 9.655, 21.252], [4.389, 5.921, 13.67], [7.253, 7.191, 18.551], [5.511, 3.925, 19.221], [0.81, 9.935, 12.411], [4.75, 9.317, 18.524], [9.032, 5.845, 22.791], [0.283, 1.74, 22.362], [5.536, 9.658, 21.256], [5.965, 5.28, 14.697], [5.534, 5.849, 22.788], [1.983, 9.438, 19.157], [0.023, 10.333, 14.3], [3.258, 3.265, 16.482], [7.287, 0.272, 20.963], [5.534, 3.036, 22.736], [9.035, 3.032, 22.744], [2.033, 9.661, 21.252], [2.031, 8.288, 22.724], [0.283, 8.248, 20.772], [7.285, 6.994, 22.361], [0.283, 0.275, 20.966], [9.034, 4.404, 21.269], [7.294, 2.995, 20.782], [5.53, 8.29, 22.73], [0.108, 9.29, 16.934], [3.785, 8.249, 20.772], [1.25, 7.138, 15.277], [0.2, 8.158, 18.689], [2.106, 1.78, 18.65], [8.256, 0.158, 15.509], [3.597, 3.308, 18.642], [9.846, 1.555, 17.713], [7.289, 8.244, 20.774], [3.783, 5.522, 20.975], [9.213, 9.555, 19.183], [3.788, 0.275, 20.968], [5.534, 4.41, 21.266], [2.036, 3.035, 22.736], [9.139, 3.994, 19.151], [9.225, 6.892, 18.647], [3.782, 5.319, 17.917], [0.282, 6.996, 22.358], [5.429, 7.099, 17.139], [3.127, 0.062, 17.992], [9.033, 0.588, 22.782], [1.867, 4.3, 19.096], [7.286, 5.521, 20.975], [2.031, 4.408, 21.265], [3.786, 2.997, 20.779], [1.184, 6.142, 13.185], [1.055, 5.598, 11.258], [2.421, 9.602, 13.568], [0.018, 4.798, 14.185], [3.596, 5.855, 15.537], [6.823, 2.305, 12.031], [0.4, 4.0, 16.648], [3.694, 2.202, 13.994], [1.83, 6.964, 18.136], [4.274, 8.916, 12.556], [5.408, 8.909, 16.219], [2.012, 5.576, 16.722]]}, "structure_after_r2SCAN": {"cell_angstrom": [10.5, 10.5, 28.0], "elements": "O O O O O Si Si O Si Si Si Si O O O O O O Si O O O Si O Si Si O Si Si O O O O O O Si O O O O Si O O O O Si Si Si O O O Si Si Si O O O O O O O Si O O O Si O O Si Si O O Hf Hf O Hf Hf O Hf O O O O O Hf O O O O Hf O O Hf Hf Hf Hf Hf O Hf O O Hf Hf O O O O O O O O Hf O O Hf O Hf O O O O O Hf O O Hf O O O O O Hf O O O O Hf O Hf O O O Hf O Zr O O O O O O O O Zr Zr Zr", "tags": "111000101010110100111100010011000101110011101011010100111101110001110000212121122211121111122121111122212111222222222221211111122122211121121222111111111111", "positions_angstrom": [[7.534, 0.445, 10.232], [1.303, 7.84, 9.819], [2.283, 0.575, 16.026], [3.056, 2.138, 5.331], [9.836, 2.84, 7.624], [6.588, 8.017, 8.58], [9.199, 7.86, 11.324], [6.633, 6.939, 7.376], [2.826, 8.245, 9.398], [5.746, 5.693, 6.888], [6.0, 3.513, 11.38], [9.728, 3.36, 6.069], [9.446, 6.797, 10.156], [5.214, 0.296, 15.974], [7.892, 8.933, 8.426], [1.994, 0.021, 11.018], [4.562, 0.267, 6.498], [6.863, 2.815, 7.564], [6.615, 6.556, 11.381], [2.55, 2.588, 11.457], [8.238, 0.341, 12.83], [6.472, 7.21, 9.932], [1.737, 2.535, 6.164], [1.404, 1.349, 7.241], [3.181, 6.99, 6.744], [0.514, 6.408, 9.934], [0.522, 5.616, 8.573], [4.098, 9.515, 7.365], [8.937, 0.665, 14.281], [4.824, 8.118, 14.37], [2.936, 9.624, 8.516], [5.341, 8.984, 8.254], [10.031, 4.957, 6.194], [9.138, 2.269, 14.643], [1.696, 6.51, 6.342], [1.393, 1.538, 11.017], [3.727, 8.378, 10.7], [5.296, 6.907, 12.205], [3.284, 7.019, 8.378], [5.412, 4.876, 8.25], [2.512, 2.026, 15.324], [0.655, 1.902, 9.642], [6.812, 4.927, 11.325], [1.871, 3.975, 6.933], [4.689, 3.87, 12.328], [6.883, 3.196, 5.969], [-0.161, 3.323, 14.982], [3.249, 3.161, 12.778], [3.531, 8.483, 6.242], [2.583, 4.528, 13.325], [0.426, 2.668, 5.209], [5.581, 1.386, 17.061], [5.512, 3.273, 8.364], [0.095, 1.511, 8.196], [10.383, 7.889, 12.453], [7.84, 7.41, 12.057], [2.782, 7.084, 12.948], [1.143, 2.449, 14.619], [6.562, 4.777, 5.839], [5.682, 10.218, 12.128], [9.429, 9.354, 10.6], [8.584, 10.097, 9.312], [9.449, 0.382, 8.098], [4.343, 6.039, 6.164], [8.344, 2.953, 5.361], [6.989, 0.635, 11.808], [5.5, 2.971, 9.938], [6.879, 5.143, 17.657], [0.892, 5.282, 7.034], [4.426, 1.811, 6.122], [4.299, 2.592, 7.545], [5.72, 2.302, 5.274], [6.962, 1.536, 22.289], [0.057, 2.772, 18.533], [1.709, 0.393, 22.708], [1.318, 9.007, 15.421], [3.461, 1.543, 22.288], [4.337, 1.372, 18.132], [7.021, 3.273, 18.527], [1.706, 5.646, 22.716], [-0.042, 2.796, 20.71], [8.709, 8.086, 22.658], [5.252, 6.594, 19.56], [0.248, 1.344, 12.139], [3.667, 7.255, 18.703], [5.213, 0.392, 22.712], [7.007, 8.684, 17.252], [2.972, 8.754, 16.59], [5.795, 2.959, 16.677], [5.166, 4.984, 16.489], [6.952, 1.193, 17.938], [-0.044, 5.321, 20.902], [3.456, 6.796, 22.286], [8.517, 10.261, 17.332], [8.709, 9.454, 21.18], [4.267, 5.86, 13.64], [6.942, 7.051, 18.536], [5.199, 3.754, 19.156], [0.654, 9.894, 12.376], [4.483, 9.181, 18.525], [8.706, 5.644, 22.719], [-0.042, 1.539, 22.289], [5.21, 9.457, 21.183], [5.816, 5.222, 14.694], [5.208, 5.648, 22.716], [1.683, 9.245, 19.088], [-0.156, 10.255, 14.265], [2.939, 3.157, 16.439], [6.961, 0.071, 20.891], [5.208, 2.834, 22.663], [8.709, 2.831, 22.672], [1.708, 9.46, 21.18], [1.705, 8.087, 22.652], [-0.042, 8.047, 20.699], [6.959, 6.793, 22.288], [-0.042, 0.074, 20.894], [8.708, 4.203, 21.197], [6.968, 2.794, 20.71], [5.205, 8.089, 22.658], [-0.168, 9.112, 16.855], [3.459, 8.048, 20.7], [1.061, 7.017, 15.191], [-0.103, 7.978, 18.616], [1.822, 1.615, 18.604], [8.027, 0.026, 15.42], [3.303, 3.161, 18.578], [9.6, 1.379, 17.611], [6.963, 8.043, 20.702], [3.458, 5.32, 20.903], [8.909, 9.384, 19.107], [3.462, 0.074, 20.896], [5.208, 4.208, 21.194], [1.71, 2.834, 22.664], [8.835, 3.79, 19.08], [8.913, 6.729, 18.592], [3.49, 5.178, 17.855], [-0.043, 6.795, 22.286], [5.158, 6.974, 17.12], [2.852, -0.085, 17.978], [8.707, 0.388, 22.71], [1.563, 4.13, 19.033], [6.96, 5.32, 20.902], [1.706, 4.207, 21.192], [3.46, 2.796, 20.706], [1.061, 6.06, 13.155], [0.955, 5.574, 11.224], [2.244, 9.5, 13.55], [-0.116, 4.683, 14.12], [3.388, 5.737, 15.474], [6.74, 2.245, 12.022], [0.144, 3.843, 16.568], [3.522, 2.112, 14.004], [1.517, 6.784, 18.042], [4.121, 8.861, 12.554], [5.174, 8.78, 16.199], [1.767, 5.412, 16.62]]}, "run_times": ["melt and quench of 2 cells with the learned potential PET-MAD, 64 runs (156 atoms): 1,876 to 5,556 s each on 4 vCPUs (AMD EPYC, Intel Xeon).", "r²SCAN relaxation, 128 runs (156 atoms): 100 to 693 s each on 16 vCPUs (AMD EPYC, Intel Xeon).", "HSE06 single point, 4 runs (156 atoms): 367 to 879 s each on 16 vCPUs (AMD EPYC, Intel Xeon)."]}